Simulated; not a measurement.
{"formula": "Ti2VIr2CuAl2", "space_group": "P-4m2", "property": "optical response and colour of a metal", "method": {"name": "r²SCAN", "program": "dft", "known_error": "In our tests on 21 metals, its reflectance near 633 nm missed the measured one by 4 percentage points in the median, but by 19 to 28 in copper, TiN and AuAl₂, and in an earlier test by 38 in VN."}, "notes": ["The spectrum is that of independent particles, without local fields or spin–orbit coupling. The free electrons' damping isn't calculated, but taken as 0.1 eV. The transitions between bands are smeared by 0.1 eV, and their lifetimes, which would smooth peaks and dips, are left out.", "A reflectance is a flat surface's at normal incidence, and the colour is that of its mirror reflection in daylight. They and ε are means over polarisations. The film is free-standing and has that mean ε, and the sunlight is AM1.5G. The sphere is far smaller than the wavelength, and a value for a range is a mean over photon energy.", "These are the figures of the magnetic order that is given, and can change much with that order. The plasma energy and colour can be far off if the moments are false.", "The lowest plasmon is taken as the first energy at which ε₁ rises through zero with an ε₂ under 2, or under 5 if that zero is sharp. The strongest peak of energy loss can lie far higher. Over 8 eV ε₁ often grazes zero, so the plasmon can be many eV wide, and another zero could have counted. Its energy hasn't been tested against measurement.", "The remaining notes are on the crystal's structure and ground state.", "r²SCAN can give a metal moments that are too large, or that the real one lacks, and can choose the wrong order."], "structure": {"cell": {"a": 4.3, "c": 6.125}, "sites": [["Ti", "2g", 0, 0.5, 0.2494], ["V", "1a", 0, 0, 0], ["Ir", "1b", 0.5, 0.5, 0], ["Ir", "1d", 0, 0, 0.5], ["Cu", "1c", 0.5, 0.5, 0.5], ["Al", "2g", 0, 0.5, 0.7421]], "relaxed_in": "r²SCAN", "starting_structure": "a calculated one from the Open Quantum Materials Database"}, "values": {"unscreened_plasma_energy_of_free_electrons_eV": 2.42, "polarisation_of_plasmon_and_onset": "none, as they are those of the mean ε", "lowest_plasmon_eV": 17.95, "interband_onset_eV": null, "reflectance_percent": {"450 nm": 50, "550 nm": 49, "633 nm": 49, "650 nm": 49}, "permittivity_at_633_nm": {"ε1": 15, "ε2": 21}, "interband_ε2": {"0.5 eV": 21, "0.75 eV": 19, "1 eV": 16, "1.25 eV": 19, "1.5 eV": 20, "2 eV": 21, "3 eV": 21, "5 eV": 13}, "colour_CIELAB": {"L*": 76, "a*": 1, "b*": -1, "C*": 2}, "sunlight_absorbed_by_an_opaque_piece_percent": 51, "daylight_through_a_10_nm_film_percent": 20, "width_of_hyperbolic_range_eV": 0.0, "absorption_of_a_small_sphere_in_water_um2_per_um3": {"400 to 700 nm": 8.7, "700 to 1350 nm": 3.3}, "mean_interband_ε2_from_800_to_2500_nm": 19}, "ground_state": {"method": "r²SCAN", "program": "dft", "energy_above_hull_meV_per_atom": 0, "magnetic_order": "ferromagnetic"}, "notes_on_the_results": {"notes": ["The DFT code found the electrons' ground state again for the spectrum, with its own PAW datasets, at the structure that an earlier build had relaxed. The spectrum's ε₁ includes, at each photon energy, the part from the empty bands above those that are summed, and from the atoms' cores where their datasets allow that.", "The mean ε₁ first rises through zero at 0.38 eV, but with an ε₂ of 28 that is too damped to count as a plasmon. The lowest zero that is sharp, or has little loss, is the plasmon at 17.95 eV.", "Up to 8 eV, the mean ε₂ of the transitions between bands has local peaks of 21 at 0.6 eV and 21 at 2.8 eV. It is already over 1 at 0.3 eV, the lowest energy that is looked at, so no onset is given. A clear window, in which it stays under 1 just above the plasmon, is looked for only where the plasmon lies under 5 eV.", "The absorption of a small sphere of it in water has no strong, clear peak between 0.5 and 5 eV, but rises to 41 μm² per μm³ by 5 eV. The sphere's plasmon needs ε₁ near −3.5 and a small ε₂.", "From 4.40 eV to 4.68 eV, ε₁ is negative for one polarisation and positive for another. But to count as hyperbolic it has to be larger in size than ε₂ in both, and no such range is 0.05 eV wide. Within that stretch it comes nearest at 4.49 eV, where ε is 0.76 + 14i across c and −0.87 + 16i along c.", "ε₁ only grazes zero at the plasmon of 17.95 eV, so a small change in ε₁ would remove that crossing. At energies just above the plasmon it stays under 0.02, and it turns negative again at 18.17 eV. Its widest positive stretch after that is from 18.86 eV to the spectrum's end, at 24.00 eV."]}, "run_times": {"this_property": ["r²SCAN single point with independent-particle optics (8 atoms, 784 k-points, 63 empty bands, k·p interpolation between 196 of the k-points, spin-polarised): 72 s on 16 vCPUs (Intel Xeon)."]}}